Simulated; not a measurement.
{"material": "amorphous Sb₃₇Ge₆Te₅₇", "nominal_atomic_percent": {"Ge": 6.0, "Sb": 37.0, "Te": 57.0}, "how_its_cells_were_made": "A learned potential (a NEP) cooled 6 melts of about 100 atoms (starting temperature 1200 K) at 2.1 to 6.3 K/ps, under 0.3 GPa, and another, PET-MAD, annealed them. VASP, in r²SCAN+rVV10 without spin, then relaxed each glass's atoms and volume at 0 K. The melts were cooled under a load, which was chosen to bring six trial glasses near their measured densities. So fast a quench leaves more disorder than a real glass has, and the composition may really crystallise or unmix.", "remarks": ["Some of these results are doubtful; see the notes after them."], "cell": "Number 3 of 5. One cell's values scatter about the glass's.", "atoms_in_the_cell": {"Ge": 6, "Sb": 38, "Te": 58}, "structure": {"method": "A learned potential's quench, last relaxed in r²SCAN+rVV10 by our DFT code.", "cubic_cell_side_angstrom": 15.194, "positions_angstrom": {"Ge": [[7.64, 7.26, 15.16], [10.75, 7.41, 3.0], [14.65, 0.22, 10.96], [9.88, 10.21, 13.24], [14.39, 0.04, 13.41], [8.27, 14.36, 13.06]], "Sb": [[5.43, 11.39, 0.01], [12.12, 0.65, 7.43], [3.84, 3.84, 8.28], [3.99, 10.69, 5.61], [11.78, 14.99, 0.83], [7.82, 14.4, 1.82], [5.36, 4.17, 2.5], [7.44, 10.7, 7.73], [8.69, 10.43, 2.48], [2.6, 8.7, 7.2], [8.19, 13.41, 5.87], [13.04, 4.31, 4.95], [6.17, 8.41, 9.16], [0.03, 11.49, 4.95], [2.15, 2.73, 12.87], [3.7, 13.63, 11.98], [5.03, 6.68, 11.9], [9.71, 15.02, 3.89], [1.34, 2.05, 1.79], [11.02, 9.76, 6.4], [4.64, 2.5, 4.8], [3.19, 7.23, 0.26], [1.28, 11.99, 0.14], [9.91, 3.64, 2.51], [14.36, 7.59, 6.43], [12.64, 5.35, 9.51], [0.6, 2.53, 10.32], [0.61, 1.51, 5.8], [11.54, 12.11, 9.88], [9.1, 6.26, 11.32], [11.14, 2.72, 12.4], [6.37, 2.59, 13.05], [12.19, 6.64, 14.02], [12.66, 11.11, 1.48], [3.56, 6.38, 2.98], [0.81, 9.22, 1.0], [5.94, 0.17, 8.55], [0.03, 8.86, 10.23]], "Te": [[8.32, 9.13, 5.53], [14.17, 9.11, 13.99], [13.83, 8.93, 2.89], [1.91, 9.56, 3.97], [8.31, 6.69, 8.57], [2.73, 9.66, 9.81], [13.79, 1.89, 3.67], [5.35, 5.53, 14.48], [2.59, 4.34, 5.8], [11.64, 6.87, 6.68], [14.42, 14.37, 6.73], [0.85, 5.54, 15.19], [5.81, 14.29, 14.02], [1.15, 4.83, 2.84], [12.34, 5.34, 2.23], [2.51, 1.21, 8.45], [5.97, 8.78, 1.57], [4.09, 2.26, 0.88], [0.92, 13.39, 10.2], [14.96, 11.38, 11.94], [3.36, 10.9, 13.26], [13.69, 3.1, 7.78], [2.66, 5.32, 11.18], [7.53, 1.66, 3.39], [5.28, 12.78, 9.79], [10.15, 3.85, 9.86], [5.52, 14.37, 5.92], [8.09, 1.13, 11.29], [13.63, 4.18, 12.0], [6.64, 12.16, 3.35], [14.69, 13.02, 2.39], [4.26, 1.62, 11.38], [11.01, 11.83, 3.67], [14.04, 10.12, 7.75], [3.52, 12.48, 1.77], [4.85, 6.97, 7.14], [13.27, 1.95, 14.85], [9.16, 12.02, 0.07], [8.38, 5.98, 2.85], [9.04, 12.33, 11.41], [12.11, 0.1, 10.27], [9.91, 4.69, 14.07], [10.42, 3.35, 5.31], [11.76, 7.82, 11.43], [8.69, 14.99, 8.2], [7.57, 8.83, 12.72], [12.67, 13.32, 13.87], [10.53, 8.44, 0.41], [0.97, 7.18, 12.62], [9.43, 0.85, 14.86], [1.65, 0.01, 14.25], [0.35, 6.25, 8.58], [11.21, 12.79, 7.18], [6.3, 3.23, 7.02], [2.21, 12.72, 6.29], [6.65, 4.55, 10.93], [2.22, 0.25, 3.79], [9.82, 9.8, 9.14]]}}, "density": {"method": "The volume that VASP's r²SCAN+rVV10 gave after the learned potential's quench.", "known_error": "It was about 4% under the measured density in 32 chalcogenide glasses and films.", "g_per_cm3": 5.9}, "thermal_conductivity": {"method": "Calculated by the harmonic theory of Allen and Feldman, in r²SCAN+rVV10 without spin, by our plane-wave PAW DFT code. That relaxed the cell's atoms again at its volume, to 0.003 eV/Å, and found its force constants by perturbation theory, at 300 eV and Γ. They were interpolated to 4×4×4 wavevectors. The long-ranged forces of the Born charges are left out in this cell, where the filled and empty levels at that k-point, which may be a defect's, lie within 0.5 eV, and the levels there are smeared by 0.05 eV. A mode's diffusivity sums its couplings to the others by the heat flux, and we gave that sum's delta function a Gaussian's standard deviation of 0.27 meV, which is four spacings of the lower half of the modes. The modes have Bose–Einstein statistics, and the structure is frozen at every temperature. Anharmonicity, the long free paths of sound waves, any electrons' heat and a film's interfaces are left out.", "known_error": "It usually reads low, and it failed its check on changes. For about 35 chalcogenide glasses and films at room temperature, it gave a median of about 0.75 of the measured value, and 0.6 to 1.15 for eight in ten. Most bulk selenides read about 0.7, as did Ge₂Sb₂Te₅, the best-measured film, while one laboratory's films and two Te-rich glasses mostly read high. It followed the changes among bulk Ge–Ga–Se glasses, but among like tellurides it did worse than assuming none. Other temperatures are unchecked, and many such glasses soften or crystallise below 600 K.", "cautions": ["Some of these results are doubtful; see the notes after them."], "at_300_k_w_per_m_k": 0.169, "along_x_y_and_z_at_300_k_w_per_m_k": [0.166, 0.165, 0.178], "by_temperature_w_per_m_k": {"100 K": 0.159, "150 K": 0.165, "200 K": 0.168, "250 K": 0.169, "300 K": 0.169, "400 K": 0.17, "500 K": 0.17, "600 K": 0.171}, "notes_on_the_results": {"cautions": ["In this cell, some interpolated modes away from Γ are imaginary, and are left out."]}}, "notes_on_the_results": {"remarks": ["5 of the 6 melts showed Bragg peaks at first, and ended amorphous only when cooled again, faster.", "1 of the 6 melts ended with crystallites or stacked layers, and is left out."]}, "run_times": ["r²SCAN+rVV10 relaxation, perturbation theory and Allen–Feldman sums in our DFT code (102 atoms): 3,245 s on 16 vCPUs (AMD EPYC)."]}